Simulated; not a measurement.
{"property": "capture of carriers at a defect's level", "host": "monoclinic HfO₂", "formula": "HfO2", "space_group": "P2_1/c", "defect": "La on a site of Hf next to Sn on a site of Hf", "symbol": "La_Hf–Sn_Hf", "level": "(-2/-3)", "series": ["Capture at the levels of La_Hf–Sn_Hf in monoclinic HfO₂", "Capture at the (-2/-3) level of La_Hf in monoclinic HfO₂, alone and with a neighbouring defect", "Capture at the (-2/-3) level of Sn_Hf in monoclinic HfO₂, alone and with a neighbouring defect"], "method": "Every value is calculated by DFT, and not measured, in our plane-wave PAW DFT code. Each is under its method's name: the screened hybrid HSE06; DD-r²SCAN, which is r²SCAN with a share of 1/ε∞ = 0.22 of unscreened exact exchange; the middle-range hybrid HISS; or plain r²SCAN, whose gap is too narrow. The cell has 144 sites, on r²SCAN's lattice, with one mean-value k-point and smooth cutoffs centred on 510 eV (HSE06 and HISS) and 540 eV (DD-r²SCAN and r²SCAN). Each charge's start came from a search of many sites, shapes and spins in r²SCAN and HSE06, on an earlier build. HSE06 relaxed those starts. To find two states that a downhill path joins, one charge's structure is then given the other charge and relaxed. Each method relaxed both states at those spins, and followed each along the line through the minima, with closed shells kept unpolarised. Lower electronic states were searched for at both minima's structures, and not at the other points. The points take a looser SCF tolerance than the default, which moved a test's energy by under 0.2 meV. Where the carrier leaves its orbital on the defect, the difference of the two curves is extended as a straight line. Levels have Kumagai and Oba's correction (Phys. Rev. B 89, 195205), and count from that method's own band edges. The ions beyond the cell are added, as a second vibration that a point charge displaces, to the relaxation energies, Huang–Rhys factors, light, barriers and cross-sections. Cross-sections follow Alkauskas, Yan and Van de Walle (Phys. Rev. B 90, 075202), on each method's anharmonic curves. All take HSE06's electron–phonon coupling with the bands within 26 meV of the edge, uncorrected for the cell's charge, and a point charge's Sommerfeld factor at HSE06's harmonic mean mass. That analysis is by our own code. There is no spin–orbit coupling, dispersion term, vibrational entropy or narrowing of the gap by vibrations.", "lab_check": {"result": "This kind missed most of the marks that were set before it was compared with measurements. Only its levels passed. The figures are HSE06's, mostly for Si, Ge and GaN, and no gate oxide or silicon nitride was checked.", "levels": "Passed in HSE06 and DD-r²SCAN, and missed in the other two. 55 of 57 were found, and missed by 0.13 eV on average (10% of the gap), and by up to 0.67. DD-r²SCAN's missed by 0.13, HISS's by 0.18 and r²SCAN's by 0.28. Differences within a host missed by 0.14 eV, which is 90% of their mean size, though those over 0.2 eV had the right sign in 93% of pairs. The only three in oxides (Ga₂O₃ and ZnO) were all about 0.4 eV too shallow (34 to 71% of their depth). HSE06's gaps of GaN and AlN are 8% too narrow, and the other hybrids' 5 to 16% too wide. Oxides' gaps may be further off.", "relaxation_energies": "Missed. 20 were too large by 0.17 eV on average (53% of the measured mean), as an offset and not a factor, and the other hybrids' were larger still. In GaN about 0.07 eV of that comes from how the measured ones are defined. Changes within a host were good to 28%, and those over 0.1 eV had the right sign in 96% of pairs. Ten phonon energies were 37% too low, largely as they leave out the ions beyond the cell.", "light": "Missed. All 16 energies were too low, by 0.45 eV on average (17%; DD-r²SCAN's missed by 12% and HISS's by 11%) and by up to 1.3 in ZnO, though changes over 0.2 eV within a host all had the right sign. Ten widths in GaN were within 11% on average, but their order was unreliable.", "cross_sections": "Missed badly. 30 of 44 got a value. The 16 that release under three times their relaxation energy were off by a median factor of 10, and by up to 10⁵. The other 14 were off by a median factor of about 6,000, and by up to 10¹⁰ or more, nearly all too low, as were all 7 at attractive centres.", "barriers": "Missed. The cross-sections' own had a value for only 11, which missed by 0.02 eV on average, or as much as their size. Of the 16 classical barriers on the curves, 8 were under 0.1 eV, and the rest were 0.12 to 2.3 eV. So a high barrier or a small cross-section here doesn't show that the real capture is slow."}, "known_error": "A random sample, of 69 levels of 25 defects, was repeated in HSE06 in a cell about twice as large, at one k-point. In gaps over 2 eV the levels moved by 0.3% of the gap on average, the relaxation energies by 1.5% of their mean and the barriers by 5% of theirs. In narrower gaps those were 1.3%, 7% and 27%, the last mostly in a few cases. Cross-sections typically moved under twofold, but at worst by over 10⁵ (in Ge). By the later, fuller set of those repeats, about one in nine distances between the minima, and one in seven Huang–Rhys factors, moved by 10% or more. Searching 26 crossings in all coordinates changed their barriers by about 20% of their mean, and lowered 5 by over 0.1 eV. In a small cell, VASP's HSE06 repeated 172 sums of the two relaxation energies to 0.3% of their mean in the wider gaps, and to 0.5% in the narrower. In one more it ended in another electronic state, and was 55% higher. A barrier that rests on an extended curve is rough. Searching 61 defects again, with three times the random moves, found a lower state at 7 of their 183 stable charges (4%).", "definitions": "Q is the mass-weighted distance along the straight line from the higher charge's minimum (x = 0) to the lower's (x = 1). A charge's relaxation energy is its energy at the other's structure above its own minimum. Its phonon energy is from the cell's curvature along Q about that minimum, and its Huang–Rhys factor counts the phonons in its relaxation. A barrier on the curves is the least classical energy at which the two states meet, with the carrier at its band's edge. Tunnelling or a crossing off the line can make a real activation energy far lower, and a repulsive centre's field adds to it. Marcus's is (released − λ)²/4λ, for the mean relaxation energy λ, where the two are within twofold. A capture is inverted if it releases more than the final charge's relaxation energy. Light's energies are vertical ones, between the level and that band's edge. They're given where they lie in the gap and both charges keep the carrier on the defect, and don't show that it glows. A width is at half height, for a Gaussian. It takes one vibration along the line for all those in the cell, and so is narrower than they would give wherever soft and stiff ones both take part. A cross-section is for direct capture by many phonons alone, into one final structure, and is the coefficient over √(3kT/m), with the density-of-states mass. It leaves out capture through excited or hydrogen-like states, other vibrations, Auger capture and light, so a real one can be far larger. The carrier is taken to be in its band, though many oxides trap holes by themselves. A host's atom between the sites, with an empty site beside it, has sometimes just swung aside by about 1 Å, with its bonds whole. A small v is a vacancy.", "notes_with_values_in_HSE06_unless_they_name_another_method": ["In this host HSE06 traps a hole with no defect, about 0.11 eV from its band's edge. So a defect binds one only by as much as its level is deeper than that.", "Some of these results are doubtful; see the notes after them."], "band_gap_eV": {"HSE06": 5.72, "DD-r²SCAN": 6.58, "HISS": 6.58, "r²SCAN": 4.59}, "level_above_valence_band_eV": {"HSE06": 4.37, "DD-r²SCAN": 4.91, "HISS": 5.07, "r²SCAN": 3.67}, "distance_between_the_minima_u½Å": {"HSE06": 2.35, "DD-r²SCAN": 2.49, "HISS": 2.48, "r²SCAN": 2.4}, "longest_move_of_an_atom_Å": {"HSE06": 0.22, "DD-r²SCAN": 0.24, "HISS": 0.24, "r²SCAN": 0.22}, "part_of_each_relaxation_energy_from_ions_beyond_the_cell_eV": 0.28, "states": [{"charge": -2, "net_spin_μB": 1, "structure_in_HSE06": "One La lies on a 7-fold site of Hf, with 7 O at 2.25 to 2.44 Å. One Sn lies on a 7-fold site of Hf, with 7 O at 2.06 to 2.53 Å. Those two atoms are 3.48 Å apart.", "relaxation_energy_eV": {"HSE06": 1.21, "DD-r²SCAN": 1.28, "HISS": 1.34, "r²SCAN": 1.14}, "phonon_energy_meV": {"HSE06": 39, "DD-r²SCAN": 38, "HISS": 39, "r²SCAN": 36}, "Huang_Rhys_factor": {"HSE06": 27.0, "DD-r²SCAN": 30.0, "HISS": 30.0, "r²SCAN": 27.0}}, {"charge": -3, "net_spin_μB": 0, "structure_in_HSE06": "One La lies on a 7-fold site of Hf, with 7 O at 2.25 to 2.47 Å. One Sn lies on a 7-fold site of Hf, with 7 O at 2.13 to 2.61 Å. Those two atoms are 3.42 Å apart.", "relaxation_energy_eV": {"HSE06": 1.16, "DD-r²SCAN": 1.23, "HISS": 1.3, "r²SCAN": 1.05}, "phonon_energy_meV": {"HSE06": 37, "DD-r²SCAN": 36, "HISS": 37, "r²SCAN": 35}, "Huang_Rhys_factor": {"HSE06": 27.0, "DD-r²SCAN": 30.0, "HISS": 31.0, "r²SCAN": 25.0}}], "electron_capture": {"reaction": "La_Hf–Sn_Hf(-2) + e⁻ → La_Hf–Sn_Hf(-3)", "centre": "repulsive", "energy_released_eV": {"HSE06": 1.35, "DD-r²SCAN": 1.67, "HISS": 1.51, "r²SCAN": 0.92}, "barrier_on_the_curves_eV": {"HSE06": 0.01, "DD-r²SCAN": 0.05, "HISS": 0.01, "r²SCAN": 0.01}, "Marcus's_barrier_eV": {"HSE06": 0.01, "DD-r²SCAN": 0.03, "HISS": 0.01, "r²SCAN": 0.01}, "emitted_light_eV": {"HSE06": 0.19, "DD-r²SCAN": 0.44, "HISS": 0.21}, "absorbed_light_that_frees_the_carrier_eV": {"HSE06": 2.56, "DD-r²SCAN": 2.95, "HISS": 2.84, "r²SCAN": 2.05}, "direct_multiphonon_cross_section_at_300_K_cm²": {"HSE06": 2.4e-18, "DD-r²SCAN": 1e-18, "HISS": 2.4e-18, "r²SCAN": 2.5e-18}, "its_range_among_the_hybrids_in_decades": 0.4, "in_HSE06": {"coupling_eV_per_u½Å": 0.034, "coupling_taken_at": "La_Hf–Sn_Hf(-3)", "Sommerfeld_factor_at_300_K": 0.00016, "coefficient_at_300_K_cm³_per_s": 2.2e-11, "cross_section_cm²": {"150 K": 1.7e-19, "450 K": 7.6e-18}, "its_activation_energy_near_300_K_eV": 0.08}}, "hole_capture": {"reaction": "La_Hf–Sn_Hf(-3) + h⁺ → La_Hf–Sn_Hf(-2)", "centre": "attractive", "energy_released_eV": {"HSE06": 4.37, "DD-r²SCAN": 4.91, "HISS": 5.07, "r²SCAN": 3.67}, "barrier_on_the_curves_eV": {"HSE06": "over 2.5", "DD-r²SCAN": "over 2.5", "HISS": "over 2.5"}, "Marcus's_barrier_eV": {"HSE06": 2.13, "DD-r²SCAN": "over 2.5", "HISS": "over 2.5", "r²SCAN": 1.52}, "emitted_light_eV": {"HSE06": 3.16, "DD-r²SCAN": 3.63, "HISS": 3.73, "r²SCAN": 2.53}, "its_width_at_0_K_eV": {"HSE06": 0.56, "DD-r²SCAN": 0.56, "HISS": 0.58, "r²SCAN": 0.54}, "absorbed_light_that_frees_the_carrier_eV": {"HSE06": 5.53, "DD-r²SCAN": 6.14, "HISS": 6.37}, "doubts_on_the_cross_section": "In HSE06 the capture releases over three times its relaxation energy, where one vibration gives far too little, and other routes usually take over. An attractive centre often captures much faster through its hydrogen-like states.", "direct_multiphonon_cross_section_at_300_K_cm²": {"HSE06": "under 1e-24", "DD-r²SCAN": "under 1e-24", "HISS": "under 1e-24", "r²SCAN": "under 1e-24"}, "in_HSE06": {"coupling_eV_per_u½Å": 0.012, "coupling_taken_at": "La_Hf–Sn_Hf(-2)", "Sommerfeld_factor_at_300_K": 45.0}}, "agreement_between_methods": {"the_level_lies": {"in the gap's upper half": "HSE06, DD-r²SCAN, HISS and r²SCAN"}, "the_lower_barrier_on_the_curves_is": {"the electron's": "HSE06, DD-r²SCAN, HISS and r²SCAN"}, "the_electron's_capture_is": {"inverted": "HSE06, DD-r²SCAN and HISS", "not inverted": "r²SCAN"}, "the_hole's_capture_is": {"inverted": "HSE06, DD-r²SCAN, HISS and r²SCAN"}, "range_of_λ_among_the_hybrids_as_percent_of_its_mean": 10}, "atoms_in_HSE06": {"orbital_that_takes_the_carrier": "By Löwdin's projections at x = 0.5 and one k-point, which can make like atoms differ, it has 50% on Sn1 (mostly s) and 7% on O6 (mostly p), and 3% on the half of the atoms that is furthest from the defect.", "bonds_and_near_distances_that_change_most_Å_from_-2_to_-3": ["O8–Sn1 2.346 → 2.548", "O6–Sn1 2.303 → 2.499", "O10–Sn1 2.400 → 2.573", "Hf1–O6 2.109 → 2.017", "O3–Sn1 2.159 → 2.243", "O12–Sn1 2.527 → 2.610"], "columns": "atom | place at x = 0, in Å from the defect's middle | move to x = 1, in Å | moments at x = 0 and 1, in μB | Bader charges likewise", "nearest_atoms": ["La1 | 1.15 -1.29 0.22 | -0.03 0.04 0.01 | 0.01 0.00 | 2.18 2.18", "Sn1 | -1.15 1.29 -0.22 | -0.01 -0.01 0.02 | 0.40 0.00 | 2.08 1.54", "O1 | -2.91 0.25 -0.48 | -0.11 0.04 0.00 | 0.05 0.00 | -1.35 -1.36", "O2 | -2.25 2.88 0.57 | -0.01 0.07 0.01 | 0.06 0.00 | -1.35 -1.36", "O3 | -1.86 2.02 -2.12 | -0.01 0.01 -0.07 | 0.04 0.00 | -1.35 -1.36", "O4 | 2.36 0.45 -0.54 | 0.02 0.00 -0.02 | 0.00 0.00 | -1.34 -1.34", "O5 | 3.09 -2.38 0.61 | -0.03 0.01 -0.01 | 0.00 0.00 | -1.35 -1.36", "O6 | -0.50 -0.12 1.48 | 0.09 -0.10 0.17 | 0.09 0.00 | -1.37 -1.38", "O7 | 0.37 -2.89 -1.29 | 0.01 -0.02 0.02 | 0.00 0.00 | -1.40 -1.40", "O8 | 0.01 -0.21 -1.60 | 0.13 -0.10 -0.11 | 0.06 0.00 | -1.38 -1.37", "O9 | 2.00 -0.54 2.33 | 0.07 0.07 -0.02 | 0.00 0.00 | -1.35 -1.35", "O10 | 0.60 2.55 -1.27 | 0.10 0.07 -0.09 | 0.06 0.00 | -1.40 -1.40", "O11 | -0.08 -2.95 1.52 | -0.01 -0.02 0.00 | 0.00 0.00 | -1.40 -1.40", "O12 | 0.17 2.48 1.57 | 0.04 0.04 0.07 | 0.04 0.00 | -1.39 -1.40", "Hf1 | -1.51 -1.68 2.47 | 0.00 -0.01 0.03 | 0.01 0.00 | 2.76 2.75"]}, "curves_in_HSE06": {"columns": "x | Q in u½Å | the cell's energy in eV above its own minimum, of La_Hf–Sn_Hf(-2) | of La_Hf–Sn_Hf(-3). Brackets mark a point that the curve leaves out, as one charge's electrons are changing their state there or before it, and a dash one that wasn't obtained.", "points": ["-2.21 | -5.19 | 3.893 | –", "-1.26 | -2.95 | 1.260 | (3.056)", "-0.79 | -1.84 | 0.580 | (2.358)", "-0.38 | -0.89 | 0.142 | 1.587", "0.00 | 0.00 | 0.000 | 0.881", "0.25 | 0.59 | 0.061 | 0.504", "0.50 | 1.17 | 0.240 | 0.226", "0.75 | 1.76 | 0.531 | 0.057", "1.00 | 2.35 | 0.928 | 0.000", "1.39 | 3.27 | 1.745 | 0.137", "1.82 | 4.28 | 2.880 | 0.591", "2.28 | 5.35 | 4.301 | 1.386", "2.78 | 6.51 | 6.033 | 2.581"]}, "host_crystal": {"primitive_cell_Å": ["5.1136 0.0000 -0.0068", "0.0000 5.1816 0.0000", "-0.8647 0.0000 5.2237"], "supercell_matrix": [[-1, 2, -1], [1, 2, 1], [2, -1, -1]], "nearest_image_Å": 12.4, "means_over_directions_in_r²SCAN": {"optical_permittivity": 4.55, "static_permittivity": 17.6, "mean_longitudinal_optical_phonon_meV": 83}, "masses_of_one_band_and_valley_in_HSE06": {"electron": {"density_of_states": 1.6, "harmonic_mean": 1.3}, "hole": {"density_of_states": 3.1, "harmonic_mean": 2.7}}}, "notes_on_the_results": {"notes_with_values_in_HSE06_unless_they_name_another_method": ["La_Hf–Sn_Hf(-2) is never the lowest charge (a negative U), by at least 0.38 eV: -1 and -3 are equal at 4.74 eV from the valence band's edge.", "In the search for starts this pair at -2 and -3 lay above its separated parts at every Fermi level, so there it isn't bound, and would last only while they can't move."]}, "run_times": ["HSE06 relaxation and search for lower electronic states in our DFT code, 3 runs (144 atoms): 30 to 34 s each on one H100.", "HSE06 in our DFT code: both charges' relaxations, the points of both curves, and the searches for lower electronic states (144 atoms): 238 s on one H100.", "HSE06 relaxation of the perfect supercell, and band edges in the primitive cell, in our DFT code (144 atoms): 19 s on one H200.", "HSE06 electron–phonon couplings with the band edges in our DFT code (144 atoms): 144 s on one H100.", "DD-r²SCAN in our DFT code: both charges' relaxations, the points of both curves, and the searches for lower electronic states (144 atoms): 281 s on one H100.", "DD-r²SCAN relaxation of the perfect supercell, and band edges in the primitive cell, in our DFT code (144 atoms): 17 s on one H200.", "HISS in our DFT code: both charges' relaxations, the points of both curves, and the searches for lower electronic states (144 atoms): 288 s on one H100.", "HISS relaxation of the perfect supercell, and band edges in the primitive cell, in our DFT code (144 atoms): 49 s on one H200.", "r²SCAN in our DFT code: both charges' relaxations, the points of both curves, and the searches for lower electronic states (144 atoms): 1,131 s on 32 vCPUs (Intel Xeon 6975P-C).", "r²SCAN relaxation of the perfect supercell, and band edges in the primitive cell, in our DFT code (144 atoms): 20 s on 32 vCPUs (AMD EPYC)."]}